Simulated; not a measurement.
{"formula": "ScGeTe", "space_group": "P4/nmm", "property": "band gap", "method": {"name": "HSE06, without phonons or spin–orbit coupling, but for the values that name the coupling", "program": "dft", "known_error": "In our tests HSE06 closed several narrow gaps, of up to 0.3 eV, and an optical one of 0.75 eV. A zero can also be false where the real crystal has a lower symmetry."}, "notes": ["The calculation keeps the crystal's symmetry, so it could miss a gap that needs orbitals or charges to order, or atoms to pair."], "structure": {"origin_choice": 2, "cell": {"a": 3.867, "c": 8.945}, "sites": [["Sc", "2c", 0.25, 0.25, 0.2532], ["Ge", "2a", 0.75, 0.25, 0], ["Te", "2c", 0.25, 0.25, 0.6318]], "relaxed_in": "r²SCAN", "starting_structure": "a calculated one from the Alexandria database"}, "values": {"band_gap_eV": 0.0, "band_gap_with_spin_orbit_eV": 0.0}, "ground_state": {"method": "r²SCAN", "program": "dft", "energy_above_hull_meV_per_atom": 143, "band_gap_eV": 0.0, "band_gap_with_spin_orbit_eV": 0.0, "magnetic_order": "none"}, "notes_on_the_results": {"notes": ["When HSE06 is made self-consistent with spin–orbit coupling, there is still no gap."]}, "run_times": {"this_property": ["HSE06 single point with band energies (6 atoms, 147 k-points, bands at 9 k-points): 14 s on 16 vCPUs (AMD EPYC).", "r²SCAN+SOC single point with band energies (6 atoms, 196 k-points, with a search for the band edges over many further k-points): 7 s on 16 vCPUs (AMD EPYC).", "HSE06+SOC single point with band energies (6 atoms, 147 k-points, bands at 2 k-points): 2.6 min on 16 vCPUs (AMD EPYC).", "Together these used 47 vCPU-minutes."]}}